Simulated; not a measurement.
{"formula": "Na2CuMnO4", "space_group": "P2/m", "property": "relaxed structure and formation energy", "method": {"name": "r²SCAN+U (U = 3 eV on Cu and 1.7 eV on Mn)", "program": "dft", "known_error": "On oxides, oxysalts and halides of mono- and divalent Cu in our tests, each left out of the fit of its elements' energies, it missed measured formation enthalpies by 0.02 eV per atom on average. Its competing phases and elements may have used any of our builds. Put on one zero, their energies agreed within 0.13 meV per atom in nine of ten, but about one magnetic run in fifty ended in another state."}, "notes": ["A learned potential took the relaxation's first steps, and DFT finished it. No distortion of lower symmetry was looked for, except any that an order of spins or orbitals brings, so the crystal may be unstable against one.", "The hull is built from a list of measured and predicted phases of these elements, in the same method. Most of those were relaxed by a learned potential and then loosely by DFT, which in a few left the potential's cell as it was.", "The energies of the metals with a U, and of O₂, F₂ and Cl₂, each have a shift that is fitted to measured formation enthalpies.", "A label such as Na1 counts that element's sites, in the structure's order.", "The formation energy is relative to bcc Na, Cu's fitted energy, Mn's fitted energy and O₂'s fitted energy.", "Our list of phases has no other structure of this formula, so none was compared.", "Its gap is called direct or indirect in the zone of the magnetic cell, which is twice as large as the crystal's primitive cell and folds its bands.", "In our tests on oxides, the gap in r²SCAN with a U missed measured ones by 0.5 eV on average, and was about as often too wide as too narrow.", "r²SCAN+U can choose the wrong magnetic order, or give one to a crystal that really has none."], "caution": "Some of these results are doubtful; see the notes after them.", "structure": {"cell": {"a": 5.864, "b": 2.807, "c": 5.946, "beta": 116.46}, "sites": [["Na", "1a", 0, 0, 0], ["Na", "1f", 0, 0.5, 0.5], ["Cu", "1e", 0.5, 0.5, 0], ["Mn", "1g", 0.5, 0, 0.5], ["O", "2m", 0.3084, 0, 0.8009], ["O", "2n", 0.2731, 0.5, 0.3142]], "relaxed_in": "r²SCAN+U (U = 3 eV on Cu and 1.7 eV on Mn)", "before_relaxation": {"source": "a calculated one from the Alexandria database", "space_group": "P2/m", "cell": {"a": 6.008, "b": 2.855, "c": 6.117, "beta": 117.45}, "sites": [["Na", "1a", 0, 0, 0], ["Na", "1f", 0, 0.5, 0.5], ["Cu", "1e", 0.5, 0.5, 0], ["Mn", "1g", 0.5, 0, 0.5], ["O", "2m", 0.311, 0, 0.8026], ["O", "2n", 0.2692, 0.5, 0.3182]]}}, "values": {"formation_energy_eV_per_atom": -1.58, "energy_above_hull_meV_per_atom": 76, "band_gap_eV": 0.55, "gap_is_direct": false, "least_direct_gap_eV": 0.59, "density_g_per_cm3": 4.33, "volume_Å3_per_atom": 10.95, "magnetic_order": "antiferromagnetic", "kind_of_order_is_decided_in_this_method": true, "net_moment_μB_per_formula_unit": 0.0, "dimensions_of_bonding": 3, "is_polar": false, "nearest_neighbours_Å": {"Cu–O": 1.86, "Mn–O": 1.91, "Na–O": 2.32}, "neighbours": {"Na1": "6 O (4 at 2.32 and 2 at 2.56 Å) [NaO₆ octahedron, uneven bonds, angles 75 to 105°]", "Na2": "6 O (2 at 2.32 and 4 at 2.36 Å) [NaO₆ octahedron, angles 73 to 107°]", "Cu": "6 O (4 at 1.86 and 2 at 2.73 Å) [CuO₄ square, angles 82 to 98°]", "Mn": "6 O (4 at 1.91 and 2 at 2.50 Å)", "O1": "2 Cu at 1.86 Å (98° apart), 3 Na (2 at 2.36 and 1 at 2.56 Å) and 1 Mn at 2.50 Å", "O2": "2 Mn at 1.91 Å (95° apart), 3 Na at 2.32 Å and 1 Cu at 2.73 Å"}, "shortest_distances_of_other_pairs_Å": {"Na–Na": 2.81, "Cu–Cu": 2.81, "Mn–Mn": 2.81, "Na–Cu": 3.11, "Na–Mn": 3.11, "Cu–Mn": 3.29}, "lowest_mixture_of_other_formulas": [{"formula": "Na2MnO3", "space_group": "C2/m", "share_of_atoms": 0.75, "formation_energy_eV_per_atom": -1.938, "structure_is_from": "the Materials Project"}, {"formula": "CuO", "space_group": "C2/c", "share_of_atoms": 0.25, "formation_energy_eV_per_atom": -0.813, "structure_is_from": "the Materials Project"}], "energy_above_that_mixture_meV_per_atom": 76}, "notes_on_the_results": {"notes": ["Through its 6 O, Na1 shares edges with 6 Na, 4 Cu and 2 Mn, and corners with 6 Mn. Through its 6 O, Na2 shares edges with 6 Na, 2 Cu and 4 Mn, and corners with 6 Cu. Through its 6 O, Cu shares edges with 6 Na, 2 Cu and 4 Mn, and corners with 6 Na. Through its 6 O, Mn shares edges with 6 Na, 4 Cu and 2 Mn, and corners with 6 Na.", "The relaxed crystal is itself among the listed phases, one from Alexandria.", "Occupations of the d shells' natural orbitals, out of 1 for each spin, with U = 3 eV on Cu and 1.7 eV on Mn: Cu, 1.00 × 3, 0.98, 0.63 in both spins; Mn, majority 1.00, 0.99 × 2, 0.97, 0.47 and minority 0.27, 0.11, 0.10, 0.09 × 2.", "The electrons with a U may settle in several states, and this is the lowest that a search found in this cell."]}, "run_times": {"relaxation_and_ground_state": ["The learned potential PET-OMat, first guess at the structure, which DFT may not use (8 atoms): 19 s on 4 vCPUs (Intel Xeon).", "r²SCAN+U single point, 12 runs (spin-polarised): from 14 s (8 atoms, 240 k-points, light settings) to 25 s (8 atoms, 288 k-points, light settings) on 4 vCPUs (Intel Xeon), summing to 4.0 min.", "r²SCAN+U single point, 11 runs (spin-polarised): from 10 s (16 atoms, 112 k-points, light settings) to 22 s (16 atoms, 245 k-points) on 16 vCPUs (Intel Xeon), summing to 2.7 min.", "r²SCAN+U search for the lowest filling of the orbitals, 2 runs (spin-polarised, light settings): 16 s (8 atoms, 45 k-points) and 22 s (16 atoms, 16 k-points) on 4 vCPUs (Intel Xeon).", "r²SCAN+U relaxation, 2 runs (spin-polarised): 25 s (8 atoms, 200 k-points, 8 steps) and 42 s (16 atoms, 245 k-points, 5 steps) on 16 vCPUs (Intel Xeon).", "r²SCAN+U single point with band energies, 3 runs (16 atoms, 245 k-points, spin-polarised): from 32 s (bands at 63 k-points) to 47 s (bands at 45 k-points) on 16 vCPUs (Intel Xeon), summing to 2.1 min.", "Together these used 1.9 vCPU-hours."]}}